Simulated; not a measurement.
{"material": "amorphous Si₃₆N₃₅C₂₉ at 2.756 g/cm³", "nominal_atomic_percent": {"C": 29.0, "N": 35.0, "Si": 36.0}, "how_its_cells_were_made": "Learned potentials (NEPs) cooled 6 melts of about 100 atoms (starting temperature 4300 to 4600 K) at 9.4 to 150 K/ps, at the stated density. Of several coolings of each, the amorphous one of lowest energy was annealed by the learned potential PET-MAD. The amorphous ones were 6 from NEP89. VASP, in r²SCAN+rVV10 without spin, then relaxed each glass's atoms at 0 K. Springs hindered gas molecules from forming while it was hot. The density is an input. So fast a quench leaves far more dangling bonds than a real film has, and the composition may really crystallise or unmix.", "cell": "Number 1 of 6. One cell's values scatter about the glass's.", "atoms_in_the_cell": {"C": 28, "N": 34, "Si": 35}, "structure": {"method": "A learned potential's quench, last relaxed in r²SCAN+rVV10 by our DFT code.", "cubic_cell_side_angstrom": 10.266, "positions_angstrom": {"C": [[5.31, 2.29, 9.78], [2.18, 8.21, 8.22], [6.36, 3.54, 1.19], [5.24, 1.1, 9.2], [1.86, 1.88, 4.47], [4.44, 10.21, 9.58], [4.49, 6.21, 5.77], [7.09, 9.33, 4.53], [5.39, 3.52, 10.26], [0.04, 3.62, 7.19], [5.28, 7.29, 2.79], [0.47, 4.3, 4.3], [4.96, 7.35, 5.23], [4.57, 7.69, 3.8], [3.07, 10.03, 9.44], [5.17, 8.95, 9.53], [9.53, 4.18, 4.96], [5.93, 6.57, 1.92], [0.87, 2.87, 3.93], [6.59, 9.03, 9.23], [4.22, 7.95, 9.35], [8.77, 9.98, 3.05], [1.39, 3.52, 7.12], [2.93, 8.6, 9.26], [9.42, 3.26, 6.12], [8.29, 4.88, 4.96], [10.06, 0.17, 3.28], [8.1, 8.87, 3.7]], "N": [[0.39, 0.93, 8.68], [9.7, 7.31, 6.06], [7.29, 7.2, 6.7], [9.18, 3.23, 9.92], [1.63, 7.95, 7.2], [8.72, 2.42, 2.15], [3.68, 1.89, 1.9], [8.42, 7.75, 0.74], [1.68, 7.39, 4.37], [5.6, 4.34, 4.04], [2.92, 1.07, 6.94], [3.77, 3.71, 5.91], [8.56, 7.52, 3.57], [6.3, 0.89, 2.36], [0.63, 6.32, 1.98], [7.05, 2.1, 5.07], [0.92, 1.47, 1.15], [8.65, 0.41, 0.33], [5.45, 9.81, 6.74], [2.0, 3.99, 1.38], [3.2, 6.02, 0.66], [0.97, 5.14, 9.36], [7.9, 0.97, 7.63], [2.56, 9.8, 2.89], [8.66, 5.81, 8.34], [6.25, 4.44, 6.95], [4.54, 0.83, 4.49], [2.94, 5.21, 3.44], [6.19, 5.99, 9.43], [9.69, 0.57, 6.04], [2.48, 2.56, 9.41], [3.67, 5.07, 8.42], [8.34, 5.39, 1.34], [9.22, 8.84, 8.43]], "Si": [[4.35, 6.15, 9.62], [6.25, 0.78, 4.16], [8.42, 6.66, 5.11], [4.54, 4.83, 6.99], [0.68, 0.19, 4.93], [3.95, 10.24, 5.95], [9.73, 4.48, 8.78], [1.2, 9.72, 1.74], [9.46, 0.14, 7.71], [6.98, 5.72, 7.88], [2.52, 2.54, 6.05], [1.34, 5.82, 3.58], [8.89, 7.4, 7.56], [0.01, 1.96, 2.67], [8.36, 1.74, 6.14], [5.35, 2.02, 1.47], [4.03, 4.84, 4.63], [8.21, 9.07, 9.91], [6.78, 3.89, 5.25], [3.47, 4.8, 1.86], [2.98, 8.57, 4.08], [3.22, 1.08, 3.39], [2.16, 1.07, 8.54], [9.22, 6.78, 1.95], [6.42, 0.19, 8.09], [0.87, 8.14, 5.65], [8.21, 3.68, 1.08], [9.88, 1.57, 10.09], [7.95, 0.86, 1.86], [1.51, 5.52, 0.67], [5.65, 4.74, 2.36], [2.35, 2.46, 0.85], [7.16, 6.5, 0.56], [6.22, 8.46, 5.96], [2.23, 4.12, 8.64]]}}, "density": {"method": "It's an input.", "g_per_cm3": 2.76}, "pressure": {"method": "The static pressure at that density, in r²SCAN+rVV10 by our DFT code.", "known_error": "It was within 1.5 GPa of VASP's in 19 films. It depends on the quench, and isn't a prediction of a deposited film's stress.", "gpa": -1.3}, "thermal_conductivity": {"method": "Calculated by the harmonic theory of Allen and Feldman, in r²SCAN+rVV10 without spin, by our plane-wave PAW DFT code. That relaxed the cell's atoms again at its volume, to 0.003 eV/Å, and found its force constants by perturbation theory, at 500 eV and the k-point (¼, ¼, ¼). They were interpolated to 4×4×4 wavevectors. The long-ranged forces of the Born charges are left out in this cell, where the filled and empty levels at that k-point, which may be a defect's, lie within 0.5 eV, and the levels there are smeared by 0.05 eV. A mode's diffusivity sums its couplings to the others by the heat flux, and we gave that sum's delta function a Gaussian's standard deviation of 1.9 meV, which is four spacings of the lower half of the modes. The modes have Bose–Einstein statistics, and the structure is frozen at every temperature. Anharmonicity, the long free paths of sound waves, any electrons' heat and a film's interfaces are left out.", "known_error": "It failed its check, and can read far too low. For 17 films of silicon nitride, silicon and carbon at room temperature, it gave a median 0.7 of the measured value, and 0.4 to 1.0 for eight in ten. It told them apart no better than one constant does. Hydrogenated silicon came out at a third of the measured value, and a bulk diamond-like carbon at under a tenth. Three carbon films read 0.8 to 1.5 at room temperature, and 0.4 to 0.9 at 100 K.", "cautions": ["Some of these results are doubtful; see the notes after them."], "at_300_k_w_per_m_k": 1.24, "along_x_y_and_z_at_300_k_w_per_m_k": [1.34, 1.17, 1.21], "by_temperature_w_per_m_k": {"100 K": 0.469, "150 K": 0.756, "200 K": 0.972, "250 K": 1.13, "300 K": 1.24, "400 K": 1.38, "500 K": 1.46, "600 K": 1.51}, "notes_on_the_results": {"cautions": ["In this cell, halving or doubling the Gaussian changes the value at 100 K by 18%."]}}, "run_times": ["r²SCAN+rVV10 relaxation, perturbation theory and Allen–Feldman sums in our DFT code (97 atoms): 434 s on 16 vCPUs (AMD EPYC)."]}